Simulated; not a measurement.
{"formula": "SrMgSi", "space_group": "Pnma", "property": "point defect", "of": {"defect": "Tm on Sr's site"}, "method": {"name": "r²SCAN supercell at one k-point, searched from several starting structures in PBEsol, corrected for its size, and set against HSE06's band edges, with the 4f electrons of Tm held in the core, as many as Tm³⁺ has", "program": "VASP 6.6.1, with our DFT code for the band edges and the permittivity, and pydefect 0.10.1 for the correction", "known_error": "This sort of defect wasn't checked systematically, but donors' levels deeper than 0.1 eV were 0.4 eV from measured ones on average, and anion vacancies' 0.6 eV; any level at which the 4f shell of Tm gains or loses an electron is missing, and so is any charge that needs one; formation energies were 0.5 eV off for Schottky and Frenkel pairs, nearly all in halides, and a like calculation of neutral oxygen vacancies was 0.8 eV off."}, "notes": ["Aligned by the mean electrostatic potential, HSE06's valence-band top lies 0.16 eV below r²SCAN's, and its conduction-band bottom 0.04 eV below r²SCAN's, whose gap is 0.23 eV with the supercell's settings. Unless it is said below, a deep level stays put while those edges move, so its depth changes by that edge's shift.", "Only the nearest neighbours are listed, so longer bonds may be left out.", "The remaining notes are on the crystal's structure and ground state.", "A real form can lie above another if it is made at high pressure or temperature. DFT can also misrank two forms, as r²SCAN puts rutile above anatase, and hcp Co above bcc."], "caution": "Some of these results are doubtful; see the notes after them.", "structure": {"cell": {"a": 7.82, "b": 4.597, "c": 8.476}, "sites": [["Sr", "4c", 0.0139, 0.25, 0.1843], ["Mg", "4c", 0.1427, 0.25, 0.5646], ["Si", "4c", 0.2824, 0.25, 0.8923]], "relaxed_in": "r²SCAN", "starting_structure": "a calculated one from the Materials Project"}, "values": {"host_band_gap_eV": 0.35, "stable_charges": [1, 0], "transition_levels": [{"charges": "+1/0", "above_valence_band_eV": 0.35, "below_conduction_band_eV": 0.01, "kind": "shallow donor"}], "formation_energy_with_fermi_level_at_valence_band_top_eV": {"+1": 0.51, "0": 0.85}, "formation_energy_with_fermi_level_in_mid_gap_eV": 0.68, "growth_for_these_energies": {"favours_the_defect": "most", "chemical_potentials_from_elements_at_0_K_eV": {"Tm": -0.86, "Sr": -0.33}, "in_equilibrium_with": ["elemental Mg", "solid Tm₂MgSi₂ from the Materials Project"]}}, "ground_state": {"method": "r²SCAN", "program": "our DFT code", "energy_above_hull_meV_per_atom": 12, "magnetic_order": "none"}, "notes_on_the_results": {"notes": ["Charges from +1 to −1 were calculated, in a supercell of 48 atoms whose images lie 11.5 Å apart. There, at one mean-value k-point, away from Γ, VASP relaxed eleven defect structures with PBEsol, and then, with r²SCAN, the best at each charge that the defect held. A relaxation stops, often at its first step in the second functional, once it is predicted to gain under 4 meV more in the first or 8 meV in the second, and that gain is counted. One that runs out of steps may have up to 50 meV left. The size correction (after Kumagai and Oba) uses a static permittivity of 24 to 30 by axis, from our DFT code's perturbation theory with r²SCAN. That functional gives this crystal a direct gap of only 0.27 eV, so the permittivity is a rough one, from a coarse k-mesh that avoids the points of high symmetry.", "The level (+1/0) is shallow: no deeper state of its electron was found by a search that began in PBEsol, and a hydrogen-like model with a calculated band mass of 0.4 free-electron masses binds it by under 0.01 eV.", "At a charge of +1, it has 5 Si at 2.97 to 3.24 Å, 6 Mg at 3.34 to 3.62 Å and 2 Sr at 3.86 to 3.89 Å, where Sr had 5 Si at 3.25 to 3.33 Å, 6 Mg at 3.36 to 3.68 Å and 2 Sr at 3.88 Å.", "The 4f electrons of Tm are held in the core, so any band edge, level or trapping that they would bring is left out. At a charge of −1 the extra electrons spread widely from each of the search's usual starting structures that settled in PBEsol, whose conduction band lies too low. So four distorted starting structures were relaxed again at a k-point where that band lies 0.25 eV higher. None gave a settled structure with those electrons localised in the gap. A DX centre isn't ruled out.", "With the Fermi level at the valence-band top, the formation energy is 1.68 eV at a charge of −1. By these runs that charge is never stable, and in a larger cell the defect may not keep it.", "The remaining notes are on the crystal's structure and ground state.", "The crystal lies 12 meV per atom above another structure of this formula, one built by analogy with a form of BaMgSi, in space group P4/nmm.", "In r²SCAN, a gap as narrow as this crystal's is often half the real one, or less."]}, "run_times": {"this_property": ["Our DFT code, r²SCAN single point (12 atoms, 45 k-points): 5 s on 4 vCPUs (AMD EPYC).", "Our DFT code, HSE06 single point with band energies, 2 runs (12 atoms, 54 k-points, bands at 4 k-points): 80 to 91 s each on 16 vCPUs (Intel Xeon).", "Our DFT code, r²SCAN single point with band energies (12 atoms, 72 k-points, bands at 4 k-points): 7 s on 4 vCPUs (AMD EPYC).", "Our DFT code, r²SCAN DFPT permittivity and Born charges with their ground state (12 atoms, 45 k-points): 98 s on 16 vCPUs (Intel Xeon).", "Our DFT code, r²SCAN DFPT Γ-point phonons with their ground state (12 atoms, 45 k-points): 7.0 min on 16 vCPUs (Intel Xeon).", "pydefect, finite-size charge corrections, 12 runs: 2 to 3 s each on 4 vCPUs, summing to 31 s.", "Its runs, timed or not, include those on the perfect crystal, and any on an element, but not those behind its hull of competing phases."]}}